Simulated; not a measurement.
{"material": "Si₀.₇₅Ge₀.₂₅/Si₀.₅₃₁₂₅Ge₀.₄₆₈₇₅ on Si₀.₇₅Ge₀.₂₅(001)", "family": "junctions of silicon, germanium and tin", "design": {"substrate": "Si0.75Ge0.25", "face": "001", "first": "Si0.75Ge0.25", "second": "Si0.53125Ge0.46875"}, "junction": "Si₀.₇₅Ge₀.₂₅/Si₀.₅₃₁₂₅Ge₀.₄₆₈₇₅ on Si₀.₇₅Ge₀.₂₅(001)", "substrate": "Si0.75Ge0.25", "face": "001", "method": "VASP 6.6.1, with our DFT code for larger cells. Each layer is strained to the substrate's lattice and relaxed in r²SCAN+rVV10. Its band edges are HSE06's, plus the shift that spin–orbit coupling gives the valence edge in r²SCAN. A superlattice of the two, relaxed in r²SCAN, lines them up. An alloy's conduction edge is the centre of its lowest unfolded valley. An alloy's valence edge comes from the centre of its cell's three top levels, split again by the standard three-band formula, with its parents' calculated splitting under this strain and the cell's own strength of spin–orbit coupling. For both layers, our DFT code then relaxed the small cell and several random ones of 256 atoms in r²SCAN+rVV10, under the same strain, and calculated their levels in HSE06. The random cells' mean edges take the place of the small cell's. They are lined up with that cell by the mean potential at their atoms. The two programs' energies are matched at the small cell's highest filled and lowest empty levels, and our DFT code's unfolded weights are scaled to match VASP's in the small cell. The superlattice, the spin–orbit shift and the structures that are shown are the small cell's. In each random cell, the top levels that the strain leaves within 0.1 eV of the highest are averaged and split again, and a valley's centre leaves out levels over 1 eV above its median.", "check_against_measurements": {"summary": "Against 19 measured junctions on (001), the barrier for holes missed by 0.10 eV on average, which passed narrowly. Most were measured by only one laboratory each, 17 have pure silicon as one side, and only three differ in tin, by up to 10%. The four barriers for electrons all join silicon to alloys with at most 35% germanium, so those in germanium-rich or tin alloys are unchecked, as are junctions of germanium with its tin alloys, the (110) face and the gaps.", "properties": {"barrier for holes": {"bar": "met", "least_change_taken_as_resolved": "0.2 eV"}, "barrier for electrons": {"bar": "missed, with only four measured junctions against the six needed, though those were 0.05 eV off on average", "least_change_taken_as_resolved": "0.2 eV"}}}, "limits": "The atoms are at rest and the interfaces abrupt. Each layer is taken as coherent and uniform, whether or not it could be grown so. This method's gaps are mostly too small, by up to about 0.3 eV in cubic III–V compounds, 0.5 in cubic II–VI ones and 0.9 in ZnO, so it can close a narrow gap that is really open. The random cells' standard errors are only from the scatter between them, and their edges aren't known to have converged with their size. A widely spread valley's centre is only a rough stand-in for a band edge, since real states lie below it. It depends a little on how the two programs' energies are matched, and on how far up its levels are counted. Alloys of very unlike anions can have partly localised states above their valence edge. The check against measurements was made without the larger cells, so it doesn't test that step.", "definition": "A barrier is the step in energy that a carrier meets in passing from the first layer into the second, as the mean of the superlattice's two interfaces. For electrons it is the second layer's conduction edge less the first's, and for holes the first layer's valence edge less the second's.", "barriers_eV": {"HSE06": {"electrons": 0.095, "holes": -0.204}, "HSE06 with spin–orbit coupling": {"electrons": 0.095, "holes": -0.221}}, "alignment_as_calculated": "of type II, with electrons in the first layer and holes in the second, whose edges lie 0.82 eV apart, though its smaller barrier is near enough to zero for the method's error to change the type", "first_layer": {"material": "Si0.75Ge0.25", "cell": "one special quasirandom structure of 32 atoms, and 4 random cells of 256 for its edges", "unstrained_a_by_Vegards_law_A": 5.486, "mean_strain_in_plane_percent": 0.0, "strain_along_growth_axis_percent": -0.18, "mean_tensile_stress_in_plane_GPa": 0.2, "mean_bond_lengths_A": {"Ge–Ge": 2.429, "Si–Ge": 2.39, "Si–Si": 2.358}, "band_gap_eV": {"HSE06": 1.076, "HSE06 with spin–orbit coupling": 1.037}, "standard_errors_of_the_random_cells_mean_eV": {"valence_edge": 0.001, "conduction_edge": 0.001, "gap": 0.001}, "HSE06_valleys_above_conduction_edge_eV": {"Δ": [0.01, 0.01, 0.0], "X": [0.14, 0.14, 0.13], "L": [0.76, 0.76, 0.76, 0.76], "Γ": [2.05]}, "splitting_of_top_two_valence_bands_from_its_parents_under_this_strain_eV": 0.0, "small_cells_own_highest_level_above_the_valence_edge_eV": 0.008, "structure_before_relaxing": {"cell_A": [[7.758, 0.0, 0.0], [0.0, 7.758, 0.0], [0.0, 0.0, 10.972]], "symbols": ["Si", "Si", "Si", "Ge", "Ge", "Si", "Si", "Si", "Si", "Si", "Si", "Si", "Ge", "Si", "Ge", "Si", "Si", "Si", "Si", "Si", "Ge", "Si", "Si", "Si", "Si", "Ge", "Ge", "Si", "Si", "Ge", "Si", "Si"], "positions_A": [[0.0, 0.0, 0.686], [1.94, 0.0, 2.057], [1.94, 1.94, 3.429], [0.0, 1.94, 4.8], [0.0, 0.0, 6.172], [1.94, 0.0, 7.543], [1.94, 1.94, 8.915], [0.0, 1.94, 10.286], [0.0, 3.879, 0.686], [1.94, 3.879, 2.057], [1.94, 5.819, 3.429], [0.0, 5.819, 4.8], [0.0, 3.879, 6.172], [1.94, 3.879, 7.543], [1.94, 5.819, 8.915], [0.0, 5.819, 10.286], [3.879, 0.0, 0.686], [5.819, 0.0, 2.057], [5.819, 1.94, 3.429], [3.879, 1.94, 4.8], [3.879, 0.0, 6.172], [5.819, 0.0, 7.543], [5.819, 1.94, 8.915], [3.879, 1.94, 10.286], [3.879, 3.879, 0.686], [5.819, 3.879, 2.057], [5.819, 5.819, 3.429], [3.879, 5.819, 4.8], [3.879, 3.879, 6.172], [5.819, 3.879, 7.543], [5.819, 5.819, 8.915], [3.879, 5.819, 10.286]]}, "structure_after_relaxing": {"cell_A": [[7.758, 0.0, 0.0], [0.0, 7.758, 0.0], [0.0, 0.0, 10.953]], "symbols": ["Si", "Si", "Si", "Ge", "Ge", "Si", "Si", "Si", "Si", "Si", "Si", "Si", "Ge", "Si", "Ge", "Si", "Si", "Si", "Si", "Si", "Ge", "Si", "Si", "Si", "Si", "Ge", "Ge", "Si", "Si", "Ge", "Si", "Si"], "positions_A": [[0.004, 0.008, 0.691], [1.947, -0.003, 2.044], [1.967, 1.939, 3.381], [0.002, 1.931, 4.744], [0.004, -0.018, 6.189], [1.944, 0.024, 7.559], [1.944, 1.939, 8.907], [0.011, 1.937, 10.267], [0.024, 3.873, 0.664], [1.943, 3.882, 2.037], [1.944, 5.82, 3.403], [0.031, 5.826, 4.774], [0.025, 3.896, 6.16], [1.967, 3.855, 7.538], [1.947, 5.819, 8.914], [-0.016, 5.822, 10.293], [3.875, 0.003, 0.685], [5.811, 0.023, 2.03], [5.79, 1.919, 3.407], [3.874, 1.955, 4.767], [3.875, 0.006, 6.167], [5.814, -0.003, 7.576], [5.816, 1.92, 8.933], [3.87, 1.933, 10.272], [3.856, 3.877, 0.659], [5.816, 3.854, 2.023], [5.815, 5.84, 3.431], [3.848, 5.802, 4.793], [3.855, 3.872, 6.14], [5.789, 3.883, 7.554], [5.812, 5.839, 8.94], [3.896, 5.826, 10.298]]}}, "second_layer": {"material": "Si0.53125Ge0.46875", "cell": "one special quasirandom structure of 32 atoms, and 4 random cells of 256 for its edges", "unstrained_a_by_Vegards_law_A": 5.534, "mean_strain_in_plane_percent": -0.87, "strain_along_growth_axis_percent": 0.4, "mean_tensile_stress_in_plane_GPa": -1.2, "mean_bond_lengths_A": {"Ge–Ge": 2.428, "Si–Ge": 2.388, "Si–Si": 2.35}, "band_gap_eV": {"HSE06": 0.968, "HSE06 with spin–orbit coupling": 0.911}, "standard_errors_of_the_random_cells_mean_eV": {"valence_edge": 0.001, "conduction_edge": 0.001, "gap": 0.001}, "HSE06_valleys_above_conduction_edge_eV": {"Δ": [0.0, 0.0, 0.12], "X": [0.15, 0.15, 0.26], "L": [0.56, 0.56, 0.56, 0.56], "Γ": [1.71]}, "splitting_of_top_two_valence_bands_from_its_parents_under_this_strain_eV": 0.061, "small_cells_own_highest_level_above_the_valence_edge_eV": 0.007, "structure_before_relaxing": {"cell_A": [[7.758, 0.0, 0.0], [0.0, 7.758, 0.0], [0.0, 0.0, 11.159]], "symbols": ["Ge", "Si", "Si", "Ge", "Ge", "Si", "Ge", "Si", "Ge", "Si", "Si", "Si", "Si", "Si", "Ge", "Ge", "Si", "Ge", "Si", "Si", "Si", "Ge", "Ge", "Ge", "Si", "Ge", "Si", "Ge", "Si", "Ge", "Ge", "Si"], "positions_A": [[0.0, 0.0, 0.697], [1.94, 0.0, 2.092], [1.94, 1.94, 3.487], [0.0, 1.94, 4.882], [0.0, 0.0, 6.277], [1.94, 0.0, 7.672], [1.94, 1.94, 9.067], [0.0, 1.94, 10.462], [0.0, 3.879, 0.697], [1.94, 3.879, 2.092], [1.94, 5.819, 3.487], [0.0, 5.819, 4.882], [0.0, 3.879, 6.277], [1.94, 3.879, 7.672], [1.94, 5.819, 9.067], [0.0, 5.819, 10.462], [3.879, 0.0, 0.697], [5.819, 0.0, 2.092], [5.819, 1.94, 3.487], [3.879, 1.94, 4.882], [3.879, 0.0, 6.277], [5.819, 0.0, 7.672], [5.819, 1.94, 9.067], [3.879, 1.94, 10.462], [3.879, 3.879, 0.697], [5.819, 3.879, 2.092], [5.819, 5.819, 3.487], [3.879, 5.819, 4.882], [3.879, 3.879, 6.277], [5.819, 3.879, 7.672], [5.819, 5.819, 9.067], [3.879, 5.819, 10.462]]}, "structure_after_relaxing": {"cell_A": [[7.758, 0.0, 0.0], [0.0, 7.758, 0.0], [0.0, 0.0, 11.112]], "symbols": ["Ge", "Si", "Si", "Ge", "Ge", "Si", "Ge", "Si", "Ge", "Si", "Si", "Si", "Si", "Si", "Ge", "Ge", "Si", "Ge", "Si", "Si", "Si", "Ge", "Ge", "Ge", "Si", "Ge", "Si", "Ge", "Si", "Ge", "Ge", "Si"], "positions_A": [[0.03, 0.03, 0.716], [1.965, -0.001, 2.114], [1.979, 1.943, 3.451], [0.015, 1.966, 4.828], [0.031, -0.029, 6.229], [1.968, 0.001, 7.614], [1.922, 1.944, 8.994], [0.017, 1.94, 10.416], [0.03, 3.849, 0.716], [1.969, 3.879, 2.109], [1.925, 5.814, 3.452], [0.016, 5.793, 4.83], [0.03, 3.907, 6.228], [1.945, 3.88, 7.593], [1.982, 5.816, 8.994], [0.016, 5.819, 10.415], [3.85, -0.029, 0.717], [5.792, -0.001, 2.116], [5.78, 1.943, 3.503], [3.864, 1.941, 4.862], [3.85, 0.028, 6.23], [5.788, 0.001, 7.615], [5.836, 1.945, 9.053], [3.862, 1.943, 10.467], [3.849, 3.907, 0.716], [5.788, 3.879, 2.11], [5.835, 5.814, 3.504], [3.865, 5.818, 4.863], [3.851, 3.852, 6.23], [5.815, 3.88, 7.592], [5.775, 5.815, 9.052], [3.86, 5.815, 10.465]]}}, "superlattice_before_relaxing": {"cell_A": [[7.758, 0.0, 0.0], [0.0, 7.758, 0.0], [0.0, 0.0, 33.097]], "symbols": ["Si", "Si", "Si", "Ge", "Ge", "Si", "Si", "Si", "Si", "Si", "Si", "Si", "Ge", "Si", "Ge", "Si", "Si", "Si", "Si", "Si", "Ge", "Si", "Si", "Si", "Si", "Ge", "Ge", "Si", "Si", "Ge", "Si", "Si", "Si", "Si", "Si", "Ge", "Si", "Si", "Si", "Si", "Si", "Si", "Si", "Si", "Si", "Ge", "Ge", "Si", "Ge", "Si", "Si", "Ge", "Ge", "Si", "Ge", "Si", "Ge", "Si", "Si", "Si", "Si", "Si", "Ge", "Ge", "Si", "Ge", "Si", "Si", "Si", "Ge", "Ge", "Ge", "Si", "Ge", "Si", "Ge", "Si", "Ge", "Ge", "Si", "Ge", "Si", "Si", "Ge", "Ge", "Si", "Si", "Si", "Si", "Ge", "Si", "Si", "Si", "Ge", "Si", "Ge"], "positions_A": [[0.004, 0.008, 0.691], [1.947, 7.756, 2.044], [1.967, 1.939, 3.381], [0.002, 1.931, 4.744], [0.004, 7.74, 6.189], [1.944, 0.024, 7.559], [1.944, 1.939, 8.907], [0.011, 1.937, 10.267], [0.024, 3.873, 0.664], [1.943, 3.882, 2.037], [1.944, 5.82, 3.403], [0.031, 5.826, 4.774], [0.025, 3.896, 6.16], [1.967, 3.855, 7.538], [1.947, 5.819, 8.914], [7.742, 5.822, 10.293], [3.875, 0.003, 0.685], [5.811, 0.023, 2.03], [5.79, 1.919, 3.407], [3.874, 1.955, 4.767], [3.875, 0.006, 6.167], [5.814, 7.755, 7.576], [5.816, 1.92, 8.933], [3.87, 1.933, 10.272], [3.856, 3.877, 0.659], [5.816, 3.854, 2.023], [5.815, 5.84, 3.431], [3.848, 5.802, 4.793], [3.855, 3.872, 6.14], [5.789, 3.883, 7.554], [5.812, 5.839, 8.94], [3.896, 5.826, 10.298], [0.004, 0.008, 11.643], [1.947, 7.756, 12.996], [1.967, 1.939, 14.334], [0.002, 1.931, 15.697], [0.024, 3.873, 11.617], [1.943, 3.882, 12.99], [1.944, 5.82, 14.356], [0.031, 5.826, 15.727], [3.875, 0.003, 11.638], [5.811, 0.023, 12.983], [5.79, 1.919, 14.359], [3.874, 1.955, 15.719], [3.856, 3.877, 11.612], [5.816, 3.854, 12.975], [5.815, 5.84, 14.383], [3.848, 5.802, 15.746], [0.03, 0.03, 17.145], [1.965, 7.757, 18.543], [1.979, 1.943, 19.88], [0.015, 1.966, 21.257], [0.031, 7.729, 22.658], [1.968, 0.001, 24.043], [1.922, 1.944, 25.423], [0.017, 1.94, 26.845], [0.03, 3.849, 17.144], [1.969, 3.879, 18.537], [1.925, 5.814, 19.881], [0.016, 5.793, 21.258], [0.03, 3.907, 22.657], [1.945, 3.88, 24.022], [1.982, 5.816, 25.422], [0.016, 5.819, 26.844], [3.85, 7.73, 17.146], [5.792, 7.757, 18.545], [5.78, 1.943, 19.932], [3.864, 1.941, 21.291], [3.85, 0.028, 22.659], [5.788, 0.001, 24.044], [5.836, 1.945, 25.482], [3.862, 1.943, 26.896], [3.849, 3.907, 17.145], [5.788, 3.879, 18.539], [5.835, 5.814, 19.933], [3.865, 5.818, 21.292], [3.851, 3.852, 22.659], [5.815, 3.88, 24.021], [5.775, 5.815, 25.481], [3.86, 5.815, 26.894], [0.03, 0.03, 28.257], [1.965, 7.757, 29.655], [1.979, 1.943, 30.992], [0.015, 1.966, 32.369], [0.03, 3.849, 28.257], [1.969, 3.879, 29.65], [1.925, 5.814, 30.993], [0.016, 5.793, 32.371], [3.85, 7.73, 28.258], [5.792, 7.757, 29.657], [5.78, 1.943, 31.044], [3.864, 1.941, 32.403], [3.849, 3.907, 28.257], [5.788, 3.879, 29.651], [5.835, 5.814, 31.045], [3.865, 5.818, 32.404]]}, "superlattice_after_relaxing": {"cell_A": [[7.758, 0.0, 0.0], [0.0, 7.758, 0.0], [0.0, 0.0, 33.097]], "symbols": ["Si", "Si", "Si", "Ge", "Ge", "Si", "Si", "Si", "Si", "Si", "Si", "Si", "Ge", "Si", "Ge", "Si", "Si", "Si", "Si", "Si", "Ge", "Si", "Si", "Si", "Si", "Ge", "Ge", "Si", "Si", "Ge", "Si", "Si", "Si", "Si", "Si", "Ge", "Si", "Si", "Si", "Si", "Si", "Si", "Si", "Si", "Si", "Ge", "Ge", "Si", "Ge", "Si", "Si", "Ge", "Ge", "Si", "Ge", "Si", "Ge", "Si", "Si", "Si", "Si", "Si", "Ge", "Ge", "Si", "Ge", "Si", "Si", "Si", "Ge", "Ge", "Ge", "Si", "Ge", "Si", "Ge", "Si", "Ge", "Ge", "Si", "Ge", "Si", "Si", "Ge", "Ge", "Si", "Si", "Si", "Si", "Ge", "Si", "Si", "Si", "Ge", "Si", "Ge"], "positions_A": [[0.009, -0.017, 0.69], [1.948, 7.755, 2.044], [1.963, 1.938, 3.382], [-0.001, 1.931, 4.744], [0.002, 7.74, 6.193], [1.943, 0.025, 7.566], [1.943, 1.94, 8.917], [0.009, 1.938, 10.278], [0.036, 3.898, 0.658], [1.942, 3.884, 2.044], [1.948, 5.821, 3.407], [0.03, 5.827, 4.773], [0.024, 3.898, 6.163], [1.968, 3.854, 7.542], [1.947, 5.818, 8.923], [7.74, 5.821, 10.306], [3.87, 0.019, 0.681], [5.81, 0.018, 2.019], [5.793, 1.92, 3.392], [3.877, 1.955, 4.76], [3.877, 0.009, 6.172], [5.815, 7.756, 7.584], [5.816, 1.92, 8.942], [3.87, 1.932, 10.281], [3.843, 3.862, 0.66], [5.817, 3.861, 2.006], [5.81, 5.84, 3.429], [3.848, 5.802, 4.8], [3.855, 3.869, 6.142], [5.788, 3.882, 7.561], [5.812, 5.839, 8.949], [3.898, 5.827, 10.307], [0.002, 0.009, 11.652], [1.945, 7.755, 13.003], [1.973, 1.939, 14.34], [0.011, 1.934, 15.704], [0.02, 3.871, 11.635], [1.949, 3.882, 12.997], [1.944, 5.819, 14.361], [0.036, 5.822, 15.737], [3.875, 0.004, 11.648], [5.811, 0.026, 12.994], [5.782, 1.912, 14.385], [3.863, 1.931, 15.755], [3.858, 3.877, 11.62], [5.809, 3.851, 12.998], [5.813, 5.847, 14.4], [3.841, 5.825, 15.764], [0.037, -0.018, 17.143], [1.971, 7.758, 18.536], [1.976, 1.945, 19.866], [0.013, 1.966, 21.243], [0.03, 7.726, 22.642], [1.969, 0.002, 24.033], [1.922, 1.945, 25.417], [0.018, 1.942, 26.842], [0.028, 3.895, 17.133], [1.976, 3.877, 18.514], [1.938, 5.81, 19.866], [0.016, 5.791, 21.234], [0.029, 3.908, 22.642], [1.944, 3.879, 24.01], [1.984, 5.814, 25.416], [0.016, 5.818, 26.841], [3.844, 7.755, 17.12], [5.787, 7.752, 18.527], [5.784, 1.943, 19.91], [3.866, 1.941, 21.271], [3.85, 0.032, 22.647], [5.788, 0.001, 24.037], [5.837, 1.947, 25.478], [3.862, 1.947, 26.898], [3.85, 3.88, 17.098], [5.779, 3.883, 18.517], [5.824, 5.813, 19.919], [3.865, 5.817, 21.289], [3.852, 3.848, 22.648], [5.816, 3.879, 24.011], [5.774, 5.812, 25.476], [3.86, 5.812, 26.895], [0.031, 0.032, 28.253], [1.965, 7.757, 29.65], [1.978, 1.932, 30.997], [0.018, 1.933, 32.384], [0.034, 3.849, 28.259], [1.963, 3.881, 29.667], [1.916, 5.827, 31.004], [0.014, 5.827, 32.403], [3.851, 7.729, 28.257], [5.793, 7.759, 29.657], [5.783, 1.939, 31.053], [3.862, 1.936, 32.408], [3.848, 3.909, 28.273], [5.796, 3.88, 29.661], [5.846, 5.82, 31.05], [3.869, 5.824, 32.392]]}, "run_times": ["r²SCAN+rVV10 relaxation of the 32-atom cell in our DFT code, 2 runs (32 atoms): 14 to 19 s each on 16 vCPUs (AMD EPYC).", "HSE06 levels of the 32-atom cell in our DFT code, 2 runs (32 atoms): 19 to 20 s each on 16 vCPUs (AMD EPYC).", "r²SCAN+rVV10 relaxation of a random cell of 256 atoms in our DFT code, 8 runs (256 atoms): 81 to 149 s each on 32 vCPUs (AMD EPYC, Intel Xeon).", "HSE06 levels of a random cell of 256 atoms in our DFT code, 8 runs (256 atoms): 15 to 21 s each on one H200."]}